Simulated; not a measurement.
{"formula": "NpIBr6", "space_group": "C2/m", "property": "electric field gradients and quadrupole couplings", "method": {"name": "r²SCAN+rVV10", "program": "dft", "known_error": "In our tests on 74 crystals, none a known magnet or with a U, 83 quadrupole couplings lay typically 10% from the measured ones, but small ones can be far off, and in four salts with nearly degenerate d orbitals Fe's Mössbauer splittings were mostly 1.6 to 3 times too large."}, "notes": ["The gradients are for atoms at rest. Vzz is the tensor's principal value of largest size. A coupling is the size of eQVzz/h, for the isotope's tabulated quadrupole moment Q (Stone, IAEA, INDC(NDS)-0833, 2021). A site's number counts its element's sites in the structure's order.", "Spin–orbit coupling is left out, which can move the gradients at and beside Np and I. In our tests it moved some heavy elements' by next to nothing, and Bi's in Bi₂Se₃ by over half.", "The gradients are those of the magnetic state, whose order, uneven filling of the orbitals or slight distortion can give a site a gradient or an asymmetry that the structure's symmetry forbids. Where it makes a site's atoms differ, the largest is given. An NQR line leaves out the hyperfine field of that order, which would split it.", "The remaining notes are on the crystal's structure and ground state.", "A partly filled 5f shell has several states in r²SCAN, and a calculation can end in one that is up to 0.1 eV per atom above the lowest, with another gap and another ranking of the magnetic orders.", "The ground state's moments on neptunium are the spins alone, without the orbital moments that spin–orbit coupling brings. The real moments on neptunium, and their order, may be quite different, or they may vanish.", "r²SCAN puts the filled 5f levels of neptunium too high and the empty ones too low, so the real gap may be much wider than r²SCAN's, as it was by 1.5 to 2 eV in our tests of three dioxides.", "With spin–orbit coupling a gap in r²SCAN+rVV10 is usually too narrow, so it needn't be nearer the real one than the gap without.", "r²SCAN+rVV10 can choose the wrong magnetic order, or give one to a crystal that really has none."], "structure": {"cell": {"a": 6.926, "b": 11.285, "c": 8.528, "beta": 109.75}, "sites": [["Np", "2a", 0, 0, 0], ["I", "2d", 0, 0.5, 0.5], ["Br", "4i", 0.4285, 0, 0.1683], ["Br", "8j", 0.0473, 0.1637, 0.7968]], "relaxed_in": "r²SCAN+rVV10", "starting_structure": "a calculated one from the Alexandria database"}, "values": {"sites": {"Np": {"Vzz_1e21_V_per_m2": null}, "I": {"Vzz_1e21_V_per_m2": 176, "asymmetry": 0.02, "isotope": "127I", "quadrupole_coupling_size_MHz": 2925, "highest_NQR_line_MHz": 877}, "Br1": {"Vzz_1e21_V_per_m2": 36.4, "asymmetry": 0.49, "Vzz_axis": "towards a neighbouring I", "isotope": "79Br", "quadrupole_coupling_size_MHz": 272, "highest_NQR_line_MHz": 141}, "Br2": {"Vzz_1e21_V_per_m2": 13.2, "asymmetry": 0.43, "Vzz_axis": "towards a neighbouring Np", "isotope": "79Br", "quadrupole_coupling_size_MHz": 98.4, "highest_NQR_line_MHz": 50.7}}}, "ground_state": {"method": "r²SCAN+rVV10", "program": "dft", "energy_above_hull_meV_per_atom": 62, "magnetic_order": "antiferromagnetic"}, "notes_on_the_results": {"notes": ["In 10²¹ V/m², Vzz comes out as +17.1 (asymmetry 0.78) at Np. That isn't given as a value, since the f shell may be partly filled, and this calculation can't be relied on for which of its orbitals are filled.", "By Löwdin's projections, Br1's p orbital along the axis of Vzz holds 1.51 electrons, and the two across it 1.82 each on average; Br2's p orbital along the axis of Vzz holds 1.61 electrons, and the two across it 1.77 each on average. These counts move charge from anions to cations, so they compare only between sites with like neighbours, and to about 0.03 electron. In our tests such counts followed large changes of a gradient, but not always those of about 10%."]}, "run_times": {"this_property": ["r²SCAN+rVV10 single point with electric field gradients (16 atoms, 72 k-points, spin-polarised): 1.9 min on 16 vCPUs (Intel Xeon).", "r²SCAN+rVV10 single point (16 atoms, 72 k-points, spin-polarised): 96 s on 16 vCPUs (Intel Xeon).", "Together these used 55 vCPU-minutes."]}}